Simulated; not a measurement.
{"formula": "Ca7NbSi2N9", "space_group": "P2_1/m", "property": "Bader charges", "method": {"name": "r²SCAN, with Bader's analysis of the density", "program": "our DFT code", "known_error": "In our tests on over 100 crystals, our DFT code's and VASP's mean charges of an element differed by 0.01 e in the median, and by about 0.3 e at most, in perchlorates, where our DFT code's match a calculation with all the electrons."}, "notes": ["Sites are numbered by element in the order of the structure's list, and are given only where an element's atoms differ by 0.05 e or more.", "A Bader charge is not an oxidation state: in a salt it's usually smaller, and in an alloy it also counts how the atoms share the space.", "Our own script averages the atoms' charges, and gives any maximum of the density on a bond between two like atoms of a non-metal or metalloid to those atoms.", "The remaining notes are on the crystal's structure and ground state.", "The gap in r²SCAN is typically 20 to 30% too narrow, by our tests."], "values": {"mean_charges_e": {"Ca": 1.48, "Nb": 2.25, "Si": 3.09, "N": -2.08}, "charges_of_unlike_sites_e": {"Ca1": 1.42, "Ca2": 1.49, "Ca3": 1.47, "Ca4": 1.49, "N1": -2.34, "N2": -1.7, "N3": -2.35, "N4": -1.83, "N5": -2.2, "N6": -2.15}, "mean_basin_volumes_Å3": {"Ca": 12.5, "Nb": 11.8, "Si": 3.4, "N": 17.9}}, "structure": {"cell": {"a": 6.022, "b": 9.885, "c": 8.964, "beta": 92}, "sites": [["Ca", "2e", 0.0902, 0.25, 0.1987], ["Ca", "4f", 0.0691, 0.5781, 0.1691], ["Ca", "4f", 0.2488, 0.078, 0.5049], ["Ca", "4f", 0.4321, 0.5558, 0.8336], ["Nb", "2e", 0.7204, 0.25, 0.438], ["Si", "2e", 0.324, 0.25, 0.938], ["Si", "2e", 0.5411, 0.25, 0.7223], ["N", "2e", 0.2467, 0.25, 0.7412], ["N", "2e", 0.4431, 0.25, 0.3332], ["N", "2e", 0.62, 0.25, 0.9158], ["N", "4f", 0.1155, 0.5986, 0.6575], ["N", "4f", 0.2327, 0.1007, 0.0181], ["N", "4f", 0.3664, 0.6098, 0.3695]], "relaxed_in": "r²SCAN", "starting_structure": "a calculated one from the Materials Project"}, "ground_state": {"method": "r²SCAN", "program": "our DFT code", "energy_above_hull_meV_per_atom": 0, "magnetic_order": "none"}, "run_times": {"this_property": ["Our DFT code, r²SCAN single point with Bader charges (38 atoms, 72 k-points): 20 s on 16 vCPUs (AMD EPYC)."]}}